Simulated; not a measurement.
{"formula": "Ta5Cr", "space_group": "C2/m", "property": "relaxed structure and formation energy", "method": {"name": "r²SCAN", "program": "dft", "known_error": "On magnetic metals in our tests, it missed measured formation enthalpies by 0.08 eV per atom and volumes by 2% on average. Its competing phases and elements may have used any of our builds. Put on one zero, their energies agreed within 0.13 meV per atom in nine of ten, but about one magnetic run in fifty ended in another state."}, "notes": ["A learned potential took the relaxation's first steps, and DFT finished it. No distortion of lower symmetry was looked for, except any that an order of spins or orbitals brings, so the crystal may be unstable against one.", "The values with spin–orbit coupling rest on a further run, with no atom moved and the spins started along c. All the others leave it out.", "The hull is built from a list of measured and predicted phases of these elements, in the same method. Most of those were relaxed by a learned potential and then loosely by DFT, which in a few left the potential's cell as it was.", "In our tests the cohesive energies of 22 transition metals missed by 0.4 eV per atom on average, and a compound carries its elements' errors in proportion.", "The states at the Fermi level are averaged over about 0.1 eV.", "A label such as Ta1 counts that element's sites, in the structure's order.", "The formation energy is relative to bcc Ta and antiferromagnetic bcc Cr.", "Our list of phases has no other structure of this formula, so none was compared.", "r²SCAN puts the magnetic metals Cr, Fe and Co too low in energy beside many of their compounds, so one that has been made can seem unstable, most of all where that element is among its competing phases. In our tests, the formation energies of CoSb, Co₂P, Zr₂Co, HfCo₂, FeGe, FeSi and Cr₃Si lay about 0.1 to 0.2 eV per atom above measured ones, but those of Pt's alloys with Cr or Fe (CrPt₃, FePt, FePt₃ and Fe₃Pt) lay about as far below."], "caution": "Some of these results are doubtful; see the notes after them.", "structure": {"cell": {"a": 10.291, "b": 3.207, "c": 6.517, "beta": 108.35}, "sites": [["Ta", "2a", 0, 0, 0], ["Ta", "4i", 0.3372, 0, 0.1804], ["Ta", "4i", 0.3432, 0, 0.6587], ["Cr", "2c", 0, 0, 0.5]], "relaxed_in": "r²SCAN", "before_relaxation": {"source": "a calculated one from the Alexandria database", "space_group": "C2/m", "cell": {"a": 10.316, "b": 3.228, "c": 6.524, "beta": 108.03}, "sites": [["Ta", "2a", 0, 0, 0], ["Ta", "4i", 0.3372, 0, 0.1797], ["Ta", "4i", 0.3426, 0, 0.659], ["Cr", "2c", 0, 0, 0.5]]}}, "values": {"formation_energy_eV_per_atom": 0.07, "energy_above_hull_meV_per_atom": 78, "cohesive_energy_eV_per_atom": 7.14, "band_gap_eV": 0.0, "states_at_fermi_level_per_eV_per_atom": 1.1, "unenhanced_sommerfeld_coefficient_mJ_per_K2_per_mol_of_atoms": 2.59, "density_g_per_cm3": 15.57, "volume_Å3_per_atom": 17.01, "magnetic_order": "antiferromagnetic", "kind_of_order_is_decided_in_this_method": false, "net_moment_μB_per_formula_unit": 0.0, "formation_energy_with_spin_orbit_eV_per_atom": 0.064, "band_gap_with_spin_orbit_eV": 0.0, "states_at_fermi_level_with_spin_orbit_per_eV_per_atom": 1.12, "dimensions_of_bonding": 3, "is_polar": false, "nearest_neighbours_Å": {"Ta–Cr": 2.7, "Ta–Ta": 2.8}, "neighbours": {"Ta1": "12 Ta (8 at 2.80 to 2.83 and 4 at 3.21 to 3.29 Å) and 2 Cr at 3.26 Å", "Ta2": "2 Cr at 2.74 Å and 12 Ta at 2.83 to 3.42 Å", "Ta3": "3 Cr (2 at 2.70 and 1 at 3.35 Å) and 11 Ta at 2.80 to 3.42 Å", "Cr": "12 Ta (8 at 2.70 to 2.74 and 4 at 3.26 to 3.35 Å) and 2 Cr at 3.21 Å"}, "lowest_mixture_of_other_formulas": [{"formula": "Ta", "space_group": "P-42_1m", "share_of_atoms": 0.833, "formation_energy_eV_per_atom": -0.01, "lies_below_the_elements_reference": true, "structure_is_from": "the Materials Project"}, {"formula": "Cr", "share_of_atoms": 0.167}], "energy_above_that_mixture_meV_per_atom": 78}, "notes_on_the_results": {"notes": ["The magnetic order is undecided, since the lowest states are too close to rank with confidence. DFT often gives a metal weak moments that the real one lacks, so this one's may not be real."]}, "run_times": {"relaxation_and_ground_state": ["The learned potential PET-OMat, first guess at the structure, which DFT may not use (6 atoms): 10 s on 4 vCPUs (AMD EPYC).", "r²SCAN single point, 8 runs (6 atoms): from 10 s (480 k-points, light settings) to 30 s (480 k-points, spin-polarised, light settings) on 4 vCPUs (AMD EPYC), summing to 2.2 min.", "r²SCAN single point, 13 runs (spin-polarised): from 8 s (6 atoms, 480 k-points, light settings) to 62 s (24 atoms, 120 k-points, light settings) on 16 vCPUs, summing to 6.2 min.", "r²SCAN relaxation, 15 runs: from 14 s (6 atoms, 400 k-points, spin-polarised, 5 steps) to 63 s (12 atoms, 432 k-points, spin-polarised, 5 steps) on 16 vCPUs, summing to 8.6 min.", "r²SCAN single point with band energies (12 atoms, 480 k-points, bands at 314 k-points, spin-polarised): 52 s on 16 vCPUs (AMD EPYC).", "r²SCAN single point with density of states (12 atoms, 108 k-points, 864-point k-mesh for the density of states, spin-polarised): 28 s on 16 vCPUs (AMD EPYC).", "r²SCAN+SOC single point with density of states (12 atoms, 108 k-points, 864-point k-mesh for the density of states): 82 s on 16 vCPUs (AMD EPYC).", "Together these used 4.8 vCPU-hours."]}}